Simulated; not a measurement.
{"formula": "LuSnSbO6", "space_group": "P312", "property": "Mössbauer parameters", "of": {"nucleus": "121Sb"}, "method": {"name": "r²SCAN", "program": "dft", "known_error": "In our tests its isomer shifts missed 16 measured ones by 0.5 mm/s on average, and its quadrupole couplings missed 83 measured ones of various elements, three of them Sb's, by 10% in the median."}, "notes": ["The parameters are for atoms at rest. Velocities are for the γ ray of 37.13 keV. The coupling is eQVzz, for the ground level's tabulated quadrupole moment Q of −543 mb (Stone, IAEA, INDC(NDS)-0833, 2021).", "The isomer shift is against InSb, from the density at the nucleus by a straight line that is fitted to the measured shifts of 16 sites. In our tests that line put InSb itself at +0.47 mm/s, and not at zero. How well it ranks similar crystals hasn't been tested.", "Spin–orbit coupling is left out, which can move the gradients at and beside Lu, Sn and Sb. In our tests it moved some heavy elements' by next to nothing, and Bi's in Bi₂Se₃ by over half.", "The remaining notes are on the crystal's structure and ground state.", "The gap in r²SCAN is typically 20 to 30% too narrow, by our tests."], "structure": {"cell": {"a": 5.273, "c": 4.751}, "sites": [["Lu", "1a", 0, 0, 0], ["Sn", "1d", "1/3", "2/3", 0.5], ["Sb", "1f", "2/3", "1/3", 0.5], ["O", "6l", 0.3575, 0.0105, 0.2706]], "relaxed_in": "r²SCAN", "starting_structure": "a calculated one, made by putting other elements into a structure from the Materials Project or the Crystallography Open Database and relaxing it with the learned potential PET-OMat"}, "values": {"sites": {"Sb": {"isomer_shift_mm_per_s": 8.14, "quadrupole_coupling_mm_per_s": -1.77, "Vzz_1e21_V_per_m2": 4.03, "asymmetry": 0, "Vzz_axis": "along c"}}}, "ground_state": {"method": "r²SCAN", "program": "dft", "energy_above_hull_meV_per_atom": 31, "magnetic_order": "none"}, "notes_on_the_results": {"notes": ["By Löwdin's projections, Sb's valence shell holds 0.98 s and 1.76 p electrons, of which the p orbital along the axis of Vzz holds 0.58 electrons, and the two across it 0.59 each on average. These counts move charge from anions to cations, so they compare only between sites with like neighbours, and to about 0.03 electron. In our tests an imbalance of under 0.2 electron followed the gradient poorly. In a few test crystals an s electron was worth about −19 mm/s of shift, and a p electron +1."]}, "run_times": {"this_property": ["r²SCAN single point with electric field gradients (9 atoms, 392 k-points): 25 s on 4 vCPUs (Intel Xeon).", "r²SCAN single point (9 atoms, 392 k-points): 29 s on 4 vCPUs (Intel Xeon).", "Together these used 3.6 vCPU-minutes."]}}